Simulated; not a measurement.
{"formula": "La3Pd7Sb4", "space_group": "C2/m", "property": "orbital make-up of the electronic states", "method": {"name": "r²SCAN, with Löwdin's projections of the states", "program": "our DFT code", "known_error": "In our tests on 61 crystals, our DFT code and VASP agreed within 0.05 eV on a centre and 1 point on a share nine times in ten, but another choice of orbitals often changes a share by 10 to 60% of itself, and typically moves a centre by 0.1 eV, or by 0.3 for an early metal's d and 0.7 for a metal's p."}, "notes": ["Our DFT code projects the states on free atoms' orbitals, made orthogonal by Löwdin's method, and our own script averages over energy, so counts and shares are approximate.", "A shell's centre is the mean energy of the middle 80% of its filled states, over all its element's atoms, and its marks are the means around their 10% and 90% points. Its count includes its share of the bonds, so a formally empty shell has one too.", "Energies are from the Fermi level, and states are counted down to −12 eV, or −17 for La 5d, Sb 5s and Sb 5p. A shell may have gaps between its marks, so its centre is a mean and needn't be a level. Weight in a distant band can pull a mark far out, and the centre too.", "Densities of states are of both spins, and are converged to about 5%, except beside narrow peaks and in dips. Those at the Fermi level are averaged over about 0.1 eV, so beside a steep edge they take in its tail.", "The rest of the states lies in shells that aren't named, such as most elements' outer s, or in no orbital, as between the atoms. Most metals' empty p shells aren't projected on, so their neighbours' counts and shares take in part of that weight.", "The d shell of La is wide enough to take in part of the neighbours' states, so its weight in the filled states and at the Fermi level can be too high.", "The f shell of La is empty in the free atom, so its count is mixed in from other states, and its weight in the filled states and at the Fermi level depends much on the projection.", "These states are calculated without spin–orbit coupling, which would split Sb 5p."], "structure": {"cell": {"a": 16.517, "b": 4.494, "c": 10.076, "beta": 126.52}, "sites": [["La", "2a", 0, 0, 0], ["La", "4i", 0.3259, 0, 0.315], ["Pd", "2c", 0, 0, 0.5], ["Pd", "4i", 0.1323, 0, 0.8642], ["Pd", "4i", 0.3124, 0, 0.6725], ["Pd", "4i", 0.4995, 0, 0.2847], ["Sb", "4i", 0.1165, 0, 0.393], ["Sb", "4i", 0.3315, 0, 0.958]], "relaxed_in": "r²SCAN", "starting_structure": "a calculated one from the Alexandria database"}, "values": {"filled_shells": {"La 5d": {"electrons_per_atom": 2.1, "centre_eV": -2.57, "lower_mark_eV": null, "upper_mark_eV": -0.3}, "La 4f": {"electrons_per_atom": 0.2, "centre_eV": -1.92, "lower_mark_eV": -4.4, "upper_mark_eV": -0.2}, "Pd 4d": {"electrons_per_atom": 9.3, "centre_eV": -2.91, "lower_mark_eV": -4.4, "upper_mark_eV": -1.4}, "Sb 5s": {"electrons_per_atom": 1.5, "centre_eV": -9.79, "lower_mark_eV": -10.4, "upper_mark_eV": -5.1}, "Sb 5p": {"electrons_per_atom": 3.5, "centre_eV": -3.16, "lower_mark_eV": -5.1, "upper_mark_eV": -0.4}}, "states_at_the_fermi_level_per_eV_per_atom": 0.48, "mean_states_per_eV_per_atom_in_ranges_from_the_fermi_level": {"−1.5 to 0 eV": 0.66, "−0.3 to 0 eV": 0.7, "0 to 0.3 eV": 0.34, "0 to 1.5 eV": 0.32}, "shares_at_the_fermi_level_percent": {"Pd 4d": 35, "Sb 5p": 34, "La 5d": 19, "La 4f": 3, "Sb 5s": 2, "the rest": 7}, "states_at_the_fermi_level_per_eV_per_atom_of_its_element": {"La 5d": 0.42, "La 4f": 0.072, "Pd 4d": 0.33, "Sb 5s": 0.032, "Sb 5p": 0.57}}, "ground_state": {"method": "r²SCAN", "program": "our DFT code", "energy_above_hull_meV_per_atom": 13, "magnetic_order": "none"}, "notes_on_the_results": {"notes": ["Part of La 5d lies far down, among the s bands, which pull its lower mark down to −7.0 eV, so that isn't given as a value.", "Within 1.5 eV of the Fermi level the density of states, per eV and atom and averaged over about 0.1 eV, is highest (0.84) at the lower end of that range. Within 1.5 eV of the Fermi level it is lowest (0.21) at +1.40 eV."]}, "run_times": {"this_property": ["Our DFT code, r²SCAN single point with density of states (14 atoms, 9×9×9 k-mesh, 16×16×16 k-mesh for the density of states): 7.2 min on 16 vCPUs (Intel Xeon)."]}}